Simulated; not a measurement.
{"formula": "Ag3Cl3F", "space_group": "Cmcm", "property": "Bader charges", "method": {"name": "r²SCAN+rVV10, with Bader's analysis of the density", "program": "our DFT code", "known_error": "In our tests on over 100 crystals, our DFT code's and VASP's mean charges of an element differed by 0.01 e in the median, and by about 0.3 e at most, in perchlorates, where our DFT code's match a calculation with all the electrons."}, "notes": ["Sites are numbered by element in the order of the structure's list, and are given only where an element's atoms differ by 0.05 e or more.", "A Bader charge is not an oxidation state: in a salt it's usually smaller, and in an alloy it also counts how the atoms share the space.", "Our own script averages the atoms' charges, and gives any maximum of the density on a bond between two like atoms of a non-metal or metalloid to those atoms.", "Electrons between the atoms, as in an electride, count as an atom's unless the density has a maximum there.", "The remaining notes are on the crystal's structure and ground state.", "Without a U, r²SCAN+rVV10 can turn an insulating oxide or halide with moments into a metal.", "r²SCAN+rVV10 can give a metal moments that are too large, or that the real one lacks, and can choose the wrong order."], "caution": "The crystal's structure or ground state is in some doubt; see the notes after the results.", "values": {"mean_charges_e": {"Ag": 0.76, "Cl": -0.53, "F": -0.71}, "charges_of_unlike_sites_e": {"Ag1": 0.72, "Ag2": 0.78}, "mean_basin_volumes_Å3": {"Ag": 17.8, "Cl": 24.5, "F": 15.6}}, "structure": {"cell": {"a": 9.433, "b": 11.666, "c": 5.214}, "sites": [["Ag", "4c", 0, 0.1344, 0.25], ["Ag", "8g", 0.2254, 0.3771, 0.25], ["Cl", "4c", 0, 0.8819, 0.25], ["Cl", "8g", 0.2274, 0.6238, 0.25], ["F", "4c", 0, 0.3407, 0.25]], "relaxed_in": "r²SCAN+rVV10", "starting_structure": "a calculated one from the Alexandria database"}, "ground_state": {"method": "r²SCAN+rVV10", "program": "our DFT code", "energy_above_hull_meV_per_atom": 23, "magnetic_order": "ferromagnetic", "kind_of_order_is_decided_in_this_method": false}, "notes_on_the_results": {"notes": ["The remaining notes are on the crystal's structure and ground state.", "The crystal's relaxation moved far from the starting structure.", "The crystal's strongest bonds, judged by their lengths, formed layers before its relaxation, and now form a three-dimensional network.", "The magnetic order is undecided, since a rougher run with opposed spins, which are slight within the atomic spheres, ended near or below parallel spins and wasn't followed up."]}, "run_times": {"this_property": ["Our DFT code, r²SCAN+rVV10 single point with Bader charges (14 atoms, 336 k-points, spin-polarised): 63 s on 16 vCPUs (Intel Xeon)."]}}